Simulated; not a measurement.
{"formula": "Cs2ReClF6", "space_group": "C2/m", "property": "refractive index and optical absorption", "method": {"name": "r²SCAN by independent particles, moved to HSE06's gap, without excitons, local fields, phonons or spin–orbit coupling", "program": "dft", "known_error": "We have no test on magnets, and in our tests on 54 other crystals with direct gaps over 1.2 eV, it missed the refractive index measured below the gap by 3% on average."}, "notes": ["Spin–orbit coupling, which is left out, may change the gap and this spectrum.", "The onsets share the error of HSE06's gap. In our one test on a magnet of a 4d or 5d metal HSE06's gap was about 2 eV wider than the measured one, and in 44 magnetic insulators of 3d metals it missed by 0.7 eV on average.", "Coordinates of k are in the reciprocal axes of the conventional cell.", "The remaining notes are on the crystal's structure and ground state.", "The magnetic orders were compared without spin–orbit coupling, which is strong on Re, and can change which is lowest.", "r²SCAN can choose the wrong magnetic order, or give one to a crystal that really has none."], "caution": "Some of these results are doubtful; see the notes after them.", "structure": {"cell": {"a": 10.552, "b": 5.514, "c": 8.208, "beta": 111.33}, "sites": [["Cs", "4i", 0.2166, 0, 0.6736], ["Re", "2a", 0, 0, 0], ["Cl", "2d", 0, 0.5, 0.5], ["F", "4i", 0.1108, 0, 0.2474], ["F", "8j", 0.1118, 0.2398, 0.9629]], "relaxed_in": "r²SCAN", "starting_structure": "a calculated one from the Alexandria database"}, "values": {"refractive_index_at_long_wavelengths": 1.58, "electronic_permittivity": 2.5, "refractive_index_at_589_nm": 1.57, "refractive_index_at_589_nm_by_polarisation": {"nearly perpendicular to the bc plane": 1.53, "along b": 1.58, "at 5° from c": 1.59}, "birefringence_at_long_wavelengths": 0.045, "birefringence_at_589_nm": 0.062, "abbe_number": null, "onset_of_direct_absorption_at_1_per_μm_eV": 1.84, "onset_above_band_gap_eV": 0.16, "onset_of_direct_absorption_at_10_per_μm_eV": 6.25, "direct_absorption_at_589_nm_per_μm": 0.0052, "efficiency_of_an_ideal_solar_cell_0.5_μm_thick_by_direct_absorption_percent": 7.9}, "ground_state": {"method": "r²SCAN", "program": "dft", "energy_above_hull_meV_per_atom": 44, "magnetic_order": "ferromagnetic", "kind_of_order_is_decided_in_this_method": false}, "notes_on_the_results": {"notes": ["Every transition is moved up by 1.28 eV, which makes the least direct gap 1.79 eV, as in HSE06. The band gap in HSE06 is 1.68 eV, and without phonons nothing is absorbed between the two.", "The transition across r²SCAN's least direct gap, at the zone-boundary point k = (0, 0, 0.5), is forbidden or nearly so: its Kane energy 2|p|²/m is under 0.01 eV. No transition at that point up to 3.0 eV higher has a mean Kane energy of 1 eV.", "Some polarisation reaches 1 per μm at 1.81 eV, and each has done so by 2.20 eV. But they don't all reach it at once until 3.97 eV.", "Up to 9 eV, the mean ε₂, smoothed by 0.1 eV, has peaks of 0.21 at 3.9 eV, 3.0 at 7.5 eV and 1.6 at 8.0 eV.", "Light of 589 nm lies above the direct gap, so the index there is the real part of a complex one, which we haven't tested and which can change fast with the wavelength. The mean index doesn't rise from 656 nm to 486, where it is 1.62 and 1.58, so it has no Abbe number.", "Sunlight (AM1.5G) offers 23.0 mA/cm² above the band gap of 1.68 eV, of which a film 500 nm thick on a mirror, with no reflection at its front, absorbs 6.4 by direct transitions. With only the radiative loss of a perfect absorber with that gap, a film's efficiency would be 7.9%. That is as uncertain as the absorption near the edge.", "The shift exceeds the gap that it corrects, so the strength of the absorption near the edge is uncertain. Where that absorption is strong, the index is uncertain too, even at long wavelengths. In a magnet one shift for all transitions is crude, and those within an ion's own shell, which colour many such crystals, are missing. If p, d or f levels of Re form a band edge, spin–orbit coupling mixes them, which can brighten a weak or forbidden transition, though not one that parity forbids, and can shrink the spread between polarisations.", "The remaining notes are on the crystal's structure and ground state.", "The magnetic order is undecided, since the lowest states are too close to rank with confidence.", "Without a U, the gap in r²SCAN of a compound with moments on an open d shell can be several times too narrow."]}, "run_times": {"this_property": ["HSE06 single point with band energies (10 atoms, 30 k-points, bands at 6 k-points, spin-polarised): 42 s on 16 vCPUs (Intel Xeon).", "r²SCAN single point with independent-particle optics (10 atoms, 196 k-points, 90 bands, k·p interpolation between the k-points, spin-polarised): 39 s on 16 vCPUs (Intel Xeon).", "r²SCAN single point with independent-particle optics (10 atoms, 196 k-points, 1 k-point for the optics, 20 empty bands, spin-polarised): 41 s on 16 vCPUs (Intel Xeon).", "Together these used 33 vCPU-minutes."]}}